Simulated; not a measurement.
{"formula": "YZr3Al8", "space_group": "R3m", "property": "magnetic moments under pressure", "method": {"name": "r²SCAN, from cells of slightly less and more volume with the shape and atoms relaxed, at 0 K", "program": "dft", "known_error": "In our tests of r²SCAN on three strongly magnetic metals, the net moment's fall with pressure was within 12% of the measured one in two of them, but three times too small in YFe₂, and in 29 crystals whose d ln m/d ln V was 1 or more, another meta-GGA found no magnetic order in half, and typically differed by a factor of two in the rest."}, "caution": "The crystal's structure or ground state is in some doubt; see the notes after the results.", "structure": {"cell": {"a": 5.362, "c": 26.325}, "sites": [["Y", "3a", 0, 0, 0], ["Zr", "3a", 0, 0, 0.1264], ["Zr", "3a", 0, 0, 0.5005], ["Zr", "3a", 0, 0, 0.6232], ["Al", "3a", 0, 0, 0.3122], ["Al", "3a", 0, 0, 0.8128], ["Al", "9b", 0.1663, 0.8337, 0.3976], ["Al", "9b", 0.1676, 0.8324, 0.8945]], "relaxed_in": "r²SCAN", "starting_structure": "a calculated one, made by putting other elements into a structure from the Materials Project or the Crystallography Open Database and relaxing it with the learned potential PET-OMat"}, "values": {"log_moment_slope_with_log_volume": 10.3, "hydrostatic_bulk_modulus_GPa": 110}, "ground_state": {"method": "r²SCAN", "program": "dft", "energy_above_hull_meV_per_atom": 22, "magnetic_order": "ferromagnetic", "kind_of_order_is_decided_in_this_method": false}, "notes_on_the_results": {"notes": ["With 2% less and more volume (steps of 0.02 in ln V), and the shape and atoms relaxed, in the same magnetic order, the pressure changes by +2.30 and −2.12 GPa, which is a bulk modulus of 110 GPa. Each 1% of volume changes a by 0.33% and c by 0.34%.", "The integral of the spin density's size, which is 0.05 μB per atom, changes by −21.27% when squeezed and by +19.85% when stretched, so d ln m/d ln V is 10.28. The net moment changes by −0.086 and +0.077 μB per formula unit.", "The remaining notes are on the crystal's structure and ground state.", "The magnetic order is undecided, since the lowest states are too close to rank with confidence. DFT often gives a metal weak moments that the real one lacks, so this one's may not be real."]}, "run_times": {"this_property": ["r²SCAN relaxation in a fixed cell, 5 runs (12 atoms, 500 k-points, spin-polarised): from 26 s (2 steps) to 44 s (4 steps) on 16 vCPUs (AMD EPYC), summing to 3.1 min."]}}